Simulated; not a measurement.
{"formula": "TiH2Te2", "space_group": "C2/m", "property": "optical response and colour of a metal", "method": {"name": "r²SCAN+rVV10", "program": "dft", "known_error": "In our tests on 21 metals, its reflectance near 633 nm missed the measured one by 4 percentage points in the median, but by 19 to 28 in copper, TiN and AuAl₂, and in an earlier test by 38 in VN."}, "notes": ["The spectrum is that of independent particles, without local fields or spin–orbit coupling. The free electrons' damping isn't calculated, but taken as 0.1 eV. The transitions between bands are smeared by 0.1 eV, and their lifetimes, which would smooth peaks and dips, are left out.", "A reflectance is a flat surface's at normal incidence, and the colour is that of its mirror reflection in daylight. They and ε are means over polarisations. The film is free-standing and has that mean ε, and the sunlight is AM1.5G. The sphere is far smaller than the wavelength, and a value for a range is a mean over photon energy. The dip is the lowest clear local minimum from 390 to 750 nm, and its place is only rough.", "Local fields would change ε most for light polarised perpendicular to its layers.", "The lowest plasmon is taken as the first energy at which ε₁ rises through zero with an ε₂ under 2, or under 5 if that zero is sharp. The strongest peak of energy loss can lie far higher. Over 8 eV ε₁ often grazes zero, so the plasmon can be many eV wide, and another zero could have counted. Its energy hasn't been tested against measurement."], "structure": {"cell": {"a": 6.505, "b": 3.766, "c": 9.605, "beta": 102.05}, "sites": [["Ti", "2a", 0, 0, 0], ["H", "4i", 0.4621, 0, 0.5243], ["Te", "4i", 0.2773, 0, 0.8175]], "relaxed_in": "r²SCAN+rVV10", "starting_structure": "a calculated one from the Alexandria database"}, "values": {"unscreened_plasma_energy_of_free_electrons_eV": 2.28, "least_unscreened_plasma_energy_over_polarisations_eV": 0.11, "polarisation_of_plasmon_and_onset": "in the direction in which the crystal conducts best", "lowest_plasmon_eV": 16.02, "interband_onset_eV": null, "reflectance_percent": {"450 nm": 27, "550 nm": 28, "633 nm": 20, "650 nm": 20}, "permittivity_at_633_nm": {"ε1": 4.5, "ε2": 2.9}, "dip_in_reflectance": {"wavelength_nm": 630, "reflectance_percent": 20}, "interband_ε2": {"0.5 eV": 6.3, "0.75 eV": 15, "1 eV": 22, "1.25 eV": 8.5, "1.5 eV": 5.5, "2 eV": 3.0, "3 eV": 5.3, "5 eV": 3.7}, "colour_CIELAB": {"L*": 58, "a*": -6, "b*": -1, "C*": 6}, "sunlight_absorbed_by_an_opaque_piece_percent": 63, "daylight_through_a_10_nm_film_percent": 60, "width_of_hyperbolic_range_eV": 0.13, "absorption_of_a_small_sphere_in_water_um2_per_um3": {"400 to 700 nm": 12, "700 to 1350 nm": 11}, "mean_interband_ε2_from_800_to_2500_nm": 13}, "ground_state": {"method": "r²SCAN+rVV10", "program": "dft", "energy_above_hull_meV_per_atom": 31, "magnetic_order": "none"}, "notes_on_the_results": {"notes": ["The free electrons' plasma energy is 2.28 eV (2.8 along a, 2.8 along b and 0.1 perpendicular to the ab plane). The plasmon is given for light polarised in the direction in which the crystal conducts best. That polarisation's ε₁ first rises through zero at 0.49 eV, but with an ε₂ of 15 that is too damped to count as a plasmon. The lowest zero that is sharp, or has little loss, is the plasmon at 16.02 eV.", "Up to 8 eV, the mean ε₂ of the transitions between bands has local peaks of 28 at 0.9 eV, 12 at 3.3 eV, 3.6 at 5.8 eV and 5.9 at 7.1 eV. For light polarised in the direction in which the crystal conducts best, the ε₂ of the transitions between bands is already over 1 at 0.3 eV, the lowest energy that is looked at, so no onset is given. A clear window, in which it stays under 1 just above the plasmon, is looked for only where the plasmon lies under 5 eV.", "At 633 nm, depending on the polarisation, the reflectance runs from 18 to 24%, a contrast of 6 points.", "Between 0.5 and 5 eV, a small sphere of it in water absorbs with its most prominent peak at 1.67 eV, where its cross-section for each volume is 22 μm² per μm³ and ε is −1.7 + 5.0i for the polarisation that absorbs most. By 5 eV that cross-section has risen further, to 104. The sphere's plasmon needs ε₁ near −3.5 and a small ε₂.", "From 0.3 eV, the lowest energy that is looked at, to 0.43 eV the crystal is hyperbolic: ε₁ is negative for one polarisation and positive for another, and in both larger in size than ε₂. The loss matters least at 0.36 eV, where ε is −36 + 20i along b and 7.5 + 0.02i perpendicular to the ab plane. Its upper end is set by the negative ε₁, and just beyond it ε is −11 + 13i along b."]}, "run_times": {"this_property": ["r²SCAN+rVV10 single point with independent-particle optics (5 atoms, 576 k-points, 62 bands, k·p interpolation between the k-points): 2.3 min on 4 vCPUs (Intel Xeon)."]}}